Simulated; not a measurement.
{"formula": "LiBaEuO3", "space_group": "Cmcm", "property": "Bader charges", "method": {"name": "r²SCAN, with Bader's analysis of the density", "program": "our DFT code", "known_error": "In our tests on over 100 crystals, our DFT code's and VASP's mean charges of an element differed by 0.01 e in the median, and by about 0.3 e at most, in perchlorates, where our DFT code's match a calculation with all the electrons."}, "notes": ["A Bader charge is not an oxidation state: in a salt it's usually smaller, and in an alloy it also counts how the atoms share the space.", "Our own script averages the atoms' charges, and gives any maximum of the density on a bond between two like atoms of a non-metal or metalloid to those atoms.", "The remaining notes are on the crystal's structure and ground state.", "r²SCAN puts Eu's filled 4f levels too high, which narrows the gap of a compound of divalent Eu or closes it, and its volume can be 5% too small. It also binds trivalent Eu too weakly, by about 0.6 eV for each Eu atom beyond its usual error, in our test against measurement.", "Beside the open 4f shell of trivalent Ce, Eu or Yb, the gap in r²SCAN usually opens at the 4f levels, and was 4 to 8 times too narrow in our tests on five oxides.", "r²SCAN can choose the wrong magnetic order, or give one to a crystal that really has none."], "caution": "The crystal's structure or ground state is in some doubt; see the notes after the results.", "structure": {"cell": {"a": 3.552, "b": 11.474, "c": 8.964}, "sites": [["Li", "4c", 0, 0.4708, 0.25], ["Ba", "4c", 0, 0.744, 0.25], ["Eu", "4a", 0, 0, 0], ["O", "4c", 0, 0.0593, 0.25], ["O", "8f", 0, 0.3801, 0.0737]], "relaxed_in": "r²SCAN", "starting_structure": "a guess, made by putting other elements into another crystal's structure, and relaxing or resizing it with learned potentials"}, "values": {"mean_charges_e": {"Li": 0.87, "Ba": 1.53, "Eu": 1.96, "O": -1.45}, "mean_basin_volumes_Å3": {"Li": 2.8, "Ba": 24.2, "Eu": 15.3, "O": 16.3}}, "ground_state": {"method": "r²SCAN", "program": "our DFT code", "energy_above_hull_meV_per_atom": 0, "magnetic_order": "ferromagnetic", "kind_of_order_is_decided_in_this_method": false}, "notes_on_the_results": {"notes": ["The remaining notes are on the crystal's structure and ground state.", "Its Eu has a moment of about 6 μB, which marks it as trivalent, or nearly so. The real trivalent ion has no moment in its ground state, since its orbital moment, which is left out here, cancels its spin. r²SCAN also puts its one empty majority-spin 4f level at or just above the Fermi level, which closes any real gap or makes it far too narrow.", "The magnetic order is undecided, since the lowest states are too close to rank with confidence."]}, "run_times": {"this_property": ["Our DFT code, r²SCAN single point with Bader charges (12 atoms, 320 k-points, spin-polarised): 37 s on 16 vCPUs (Intel Xeon)."]}}